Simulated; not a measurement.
{"material": "amorphous SiO₂/largely crystalline HfO₂ with an oxide layer of 75% B and 25% Ag", "family": "dipole layers between amorphous silica and largely crystalline hafnia", "design": {"dopant": "Ag", "codopant": "B", "share": 75}, "added_cations_1e14_per_cm2": {"Ag": 1.81, "B": 5.44}, "method": "Learned potentials made this structure. NEP89 quenched the two films, and PET-MAD relaxed them, and then, with every mass set to 25 u, melted the middle of the stack at 5000 K, held it at 3200 K for 4.5 ps, cooled it to 1400 K in 9 ps and then to 100 K, and relaxed it. r²SCAN at 500 eV (PAW, Γ point, dipole correction) then relaxed it for up to 12 steps, towards 0.12 eV/Å. Atoms tagged 0 stayed where the potentials put them, and those tagged 2 moved as one body. The undoped stacks' and crystalline oxides' values were calculated beforehand in the DFT code, with the same PAW files. A threshold shift is the vacuum step of a blank, which is the same stack with a layer of HfO₂, less this stack's.", "check_against_measurements": "This method missed its check: for six elements, differences between mean shifts were 0.32 V off, where 0.25 was allowed and predicting no change gives 0.44. That supports a large change's direction, and not its size. The other quantities are unchecked. No measured shift was compared for Ag. No measured shift was compared for B.", "limits": "There is no silicon channel, gate metal or fixed charge, and the layer was put at the interface by hand. The potentials have no explicit long-range electrostatics. PET-MAD's energies favour large dipoles more than r²SCAN's do, so it probably exaggerates differences between layers. The slab's free faces can set its gap. The melt's height is fixed by an assumed volume for each oxide, which the added thickness mostly repeats.", "note": "This is one small glass. Its step scatters from glass to glass by 0.6 to 1.2 V, depending on the layer, so only the mean of many is a prediction. A state's shares are as the DFT code divides it among the atoms, and another division would give other shares.", "zero_of_the_shifts": "The blank only adds HfO₂ to HfO₂, which should shift nothing, yet its vacuum step lies 0.26 ± 0.05 V from that of the stack with no layer, for an unknown cause. So the zero of these shifts is unsure by about that much, and those from the blank were mostly more negative than the measured ones.", "threshold_shift_of_all_cells_V": {"mean": -0.613, "standard_error": 0.095, "cells": 127, "mean_from_the_stack_with_no_layer": -0.352}, "r2SCAN": {"vacuum_step_hafnia_less_silica_eV": -1.621, "slab_gap_eV": 2.77, "highest_filled_state_shares": {"Si": 0.03, "O": 0.52, "Hf": 0.0, "Ag": 0.45, "B": 0.0}, "lowest_empty_state_shares": {"Si": 0.02, "O": 0.46, "Hf": 0.07, "Ag": 0.43, "B": 0.02}, "threshold_shift_V": 0.203, "largest_force_left_eV_per_angstrom": 0.11, "dopants": {"Ag": {"effective_coordination_number": 3.83, "oxygen_bond_angstrom": 2.389, "share_of_its_oxygens_on_Si": 0.4, "share_of_its_oxygens_on_Hf": 0.6}, "B": {"effective_coordination_number": 2.93, "oxygen_bond_angstrom": 1.368, "share_of_its_oxygens_on_Si": 0.27, "share_of_its_oxygens_on_Hf": 0.6}}, "Si_O_Si_bridges": 43, "oxygens_on_one_Si": 10, "O_O_bonds": 0}, "structure_from_the_learned_potentials": {"cell_angstrom": [10.5, 10.5, 29.0], "elements": "Si O O Si Si Si Si O O Si Si O Si O O O O O O Si O O Si O O O O Si O Si O Si O O O O O O Si O O O Si O Si O Si Si O Si O Si Si O O Si O O O O O O O Si O Si O O O O O O O O O Hf Hf Hf O O O Hf O Hf O Hf O Hf Hf Hf O O O Hf O O Hf Hf O O Hf Hf O O O Hf O O Hf O O Hf O O O O O Hf Hf O O Hf O O Hf O O Hf Hf O O O O O O O O O O O Hf O O O O Ag O O B Ag O O B O B O O B O O B B", "tags": "000110000011010101110110011001011111011101001111100011011110010010101010121212222212222122112112112121211122111211212122112212222111211211211122111111111111111111", "positions_angstrom": [[0.76, 0.581, 6.1], [4.452, 4.374, 8.266], [8.65, 3.185, 6.989], [3.846, 3.129, 12.334], [9.742, 4.72, 10.756], [4.683, 7.5, 6.799], [5.706, 1.906, 6.192], [0.191, 9.733, 6.807], [2.17, 0.05, 5.447], [8.631, 1.666, 6.4], [5.21, 7.407, 11.893], [4.143, 7.649, 10.744], [9.533, 9.768, 7.949], [5.408, 3.679, 17.58], [4.379, 6.017, 6.186], [10.082, 3.371, 11.613], [1.183, 1.844, 7.025], [1.736, 10.436, 10.937], [8.501, 5.442, 11.539], [6.732, 2.204, 12.142], [5.341, 3.475, 5.928], [5.619, 10.055, 9.506], [7.052, 4.93, 11.989], [3.704, 10.429, 7.702], [3.813, 7.754, 8.155], [4.264, 10.274, 11.796], [0.322, 5.923, 10.899], [9.352, 4.511, 7.593], [2.787, 3.875, 6.289], [9.68, 2.163, 12.638], [4.206, 8.718, 5.809], [2.667, 1.458, 17.945], [10.124, 10.077, 9.423], [6.924, 4.687, 13.596], [8.088, 2.203, 13.036], [6.755, 0.754, 11.44], [7.197, 1.58, 5.65], [6.269, 8.66, 11.763], [3.306, 4.241, 9.41], [5.881, 5.977, 11.717], [8.646, 0.603, 7.642], [3.866, 3.838, 10.875], [1.56, 3.396, 7.236], [2.054, 3.38, 8.782], [3.168, 7.279, 9.527], [3.372, 4.161, 13.47], [0.92, 7.382, 11.17], [3.092, 0.726, 11.197], [1.722, 7.943, 9.879], [7.62, 7.162, 7.948], [9.89, 1.242, 5.407], [4.726, 0.668, 8.732], [5.735, 10.052, 11.122], [2.759, 1.928, 12.213], [8.622, 8.436, 7.945], [0.153, 10.159, 10.924], [7.144, 6.869, 9.426], [3.774, 1.358, 9.849], [5.25, 2.413, 12.767], [9.582, 4.357, 9.189], [0.354, 4.46, 6.958], [10.379, 8.632, 11.54], [4.675, 0.869, 5.473], [4.265, 4.461, 6.642], [9.913, 0.73, 11.868], [3.661, 10.243, 6.077], [2.764, 5.737, 9.572], [8.454, 5.859, 7.364], [2.549, 7.568, 14.684], [5.608, 1.663, 7.809], [6.86, 3.522, 11.192], [6.298, 7.531, 7.061], [1.871, 2.365, 16.799], [6.608, 1.593, 23.591], [8.014, 7.684, 15.181], [5.17, 1.592, 22.065], [1.255, 4.059, 18.126], [10.426, 5.088, 22.061], [6.282, 10.341, 21.778], [9.053, 5.086, 23.529], [3.757, 6.848, 21.586], [10.42, 1.592, 22.062], [6.553, 4.986, 15.939], [5.168, 8.594, 22.071], [3.755, 10.345, 21.583], [7.756, 10.341, 23.163], [9.015, 3.332, 21.578], [6.498, 7.519, 16.507], [7.758, 6.84, 23.163], [7.759, 3.337, 23.161], [0.712, 10.462, 16.113], [9.711, 1.512, 19.96], [3.797, 8.597, 23.543], [3.963, 6.968, 19.393], [7.63, 4.727, 19.544], [9.008, 6.842, 21.579], [8.79, 10.135, 19.613], [0.833, 9.29, 17.932], [1.356, 8.592, 23.59], [0.067, 4.585, 19.698], [2.506, 6.842, 23.168], [9.036, 3.34, 19.425], [6.291, 3.34, 21.77], [5.434, 1.59, 19.915], [6.154, 9.313, 17.094], [4.689, 3.341, 19.362], [1.042, 3.34, 21.77], [6.614, 5.088, 23.591], [0.002, 1.763, 15.949], [3.012, 5.092, 15.596], [4.888, 5.193, 20.039], [2.507, 3.34, 23.164], [2.808, 2.781, 18.974], [4.561, 7.332, 15.76], [1.035, 6.842, 21.777], [10.375, 8.87, 19.725], [1.033, 10.343, 21.777], [7.512, 6.707, 19.405], [2.503, 10.343, 23.167], [9.049, 8.592, 23.534], [0.64, 5.312, 16.734], [9.575, 6.531, 15.835], [3.798, 1.592, 23.539], [3.764, 3.338, 21.582], [2.249, 6.621, 16.658], [6.283, 6.843, 21.78], [1.362, 5.089, 23.59], [10.42, 8.593, 22.063], [5.175, 5.089, 22.066], [7.38, 8.76, 19.714], [4.104, 0.778, 17.71], [4.765, 8.764, 19.862], [9.005, 10.343, 21.576], [2.751, 5.52, 18.374], [9.234, 9.922, 17.621], [6.609, 8.591, 23.593], [2.634, 8.061, 18.139], [0.524, 7.761, 16.661], [1.356, 1.595, 23.592], [1.691, 0.411, 18.632], [5.539, 10.282, 18.719], [8.299, 6.828, 17.605], [3.802, 5.091, 23.535], [9.049, 1.587, 23.536], [1.897, 7.314, 12.461], [8.395, 7.909, 10.782], [8.549, 1.125, 16.111], [10.492, 2.19, 14.028], [5.551, 4.057, 16.3], [9.528, 9.425, 14.838], [9.983, 3.01, 17.634], [5.76, 6.82, 18.354], [1.516, 7.233, 13.757], [4.771, 3.555, 15.298], [3.697, 4.268, 14.807], [4.597, 7.514, 13.382], [7.474, 0.785, 18.301], [7.45, 4.802, 14.841], [8.758, 4.844, 15.115], [0.305, 6.892, 14.204], [3.962, 7.479, 14.556], [8.343, 0.444, 17.242]]}, "structure_after_r2SCAN": {"cell_angstrom": [10.5, 10.5, 29.0], "elements": "Si O O Si Si Si Si O O Si Si O Si O O O O O O Si O O Si O O O O Si O Si O Si O O O O O O Si O O O Si O Si O Si Si O Si O Si Si O O Si O O O O O O O Si O Si O O O O O O O O O Hf Hf Hf O O O Hf O Hf O Hf O Hf Hf Hf O O O Hf O O Hf Hf O O Hf Hf O O O Hf O O Hf O O Hf O O O O O Hf Hf O O Hf O O Hf O O Hf Hf O O O O O O O O O O O Hf O O O O Ag O O B Ag O O B O B O O B O O B B", "tags": "000110000011010101110110011001011111011101001111100011011110010010101010121212222212222122112112112121211122111211212122112212222111211211211122111111111111111111", "positions_angstrom": [[0.76, 0.581, 6.1], [4.452, 4.374, 8.266], [8.65, 3.185, 6.989], [3.878, 3.146, 12.337], [9.764, 4.747, 10.743], [4.683, 7.5, 6.799], [5.706, 1.906, 6.192], [0.191, 9.733, 6.807], [2.17, 0.05, 5.447], [8.631, 1.666, 6.4], [5.248, 7.419, 11.855], [4.161, 7.664, 10.725], [9.533, 9.768, 7.949], [5.558, 3.819, 17.548], [4.379, 6.017, 6.186], [10.113, 3.402, 11.59], [1.183, 1.844, 7.025], [1.764, 10.443, 10.939], [8.527, 5.475, 11.513], [6.768, 2.226, 12.142], [5.341, 3.475, 5.928], [5.631, 10.068, 9.506], [7.085, 4.956, 11.97], [3.704, 10.429, 7.702], [3.813, 7.754, 8.155], [4.291, 10.284, 11.804], [0.349, 5.944, 10.893], [9.352, 4.511, 7.593], [2.787, 3.875, 6.289], [9.719, 2.194, 12.61], [4.206, 8.718, 5.809], [2.842, 1.605, 17.872], [10.142, 10.086, 9.414], [7.017, 4.75, 13.583], [8.133, 2.223, 13.024], [6.771, 0.774, 11.446], [7.197, 1.58, 5.65], [6.303, 8.673, 11.738], [3.308, 4.241, 9.41], [5.896, 5.978, 11.689], [8.646, 0.603, 7.642], [3.881, 3.835, 10.869], [1.56, 3.396, 7.236], [2.054, 3.38, 8.782], [3.173, 7.279, 9.524], [3.406, 4.184, 13.467], [0.941, 7.405, 11.158], [3.118, 0.734, 11.208], [1.731, 7.957, 9.856], [7.62, 7.162, 7.948], [9.89, 1.242, 5.407], [4.726, 0.668, 8.732], [5.756, 10.07, 11.12], [2.8, 1.933, 12.234], [8.622, 8.436, 7.945], [0.181, 10.178, 10.911], [7.154, 6.884, 9.431], [3.786, 1.363, 9.853], [5.294, 2.457, 12.778], [9.582, 4.357, 9.189], [0.354, 4.46, 6.958], [10.41, 8.656, 11.54], [4.675, 0.869, 5.473], [4.265, 4.461, 6.642], [9.945, 0.76, 11.843], [3.661, 10.243, 6.077], [2.77, 5.738, 9.582], [8.454, 5.859, 7.364], [2.622, 7.715, 14.633], [5.608, 1.663, 7.809], [6.9, 3.539, 11.189], [6.298, 7.531, 7.061], [2.052, 2.51, 16.724], [6.779, 1.728, 23.553], [8.11, 7.78, 15.144], [5.341, 1.727, 22.027], [1.426, 4.197, 18.073], [10.596, 5.222, 22.023], [6.453, 10.476, 21.74], [9.224, 5.221, 23.491], [3.927, 6.982, 21.548], [10.591, 1.726, 22.024], [6.608, 5.188, 15.897], [5.338, 8.728, 22.033], [3.925, 10.48, 21.545], [7.926, 10.475, 23.125], [9.185, 3.467, 21.54], [6.591, 7.631, 16.463], [7.929, 6.974, 23.125], [7.929, 3.472, 23.123], [0.862, 10.602, 16.072], [9.848, 1.649, 19.917], [3.968, 8.732, 23.505], [4.101, 7.102, 19.357], [7.806, 4.873, 19.529], [9.179, 6.977, 21.54], [8.937, 10.269, 19.585], [0.986, 9.439, 17.896], [1.527, 8.727, 23.552], [0.253, 4.707, 19.663], [2.676, 6.977, 23.13], [9.214, 3.483, 19.38], [6.462, 3.475, 21.732], [5.605, 1.716, 19.881], [6.306, 9.423, 17.076], [4.865, 3.474, 19.337], [1.212, 3.474, 21.732], [6.784, 5.223, 23.553], [0.166, 1.895, 15.902], [3.124, 5.249, 15.547], [5.044, 5.33, 20.004], [2.678, 3.474, 23.126], [2.995, 2.924, 18.903], [4.628, 7.511, 15.739], [1.205, 6.976, 21.739], [10.529, 9.018, 19.692], [1.203, 10.478, 21.739], [7.637, 6.848, 19.374], [2.674, 10.478, 23.129], [9.22, 8.727, 23.495], [0.765, 5.45, 16.707], [9.674, 6.655, 15.83], [3.969, 1.727, 23.501], [3.934, 3.473, 21.544], [2.356, 6.784, 16.621], [6.454, 6.978, 21.742], [1.532, 5.224, 23.552], [10.59, 8.727, 22.025], [5.345, 5.224, 22.028], [7.521, 8.897, 19.707], [4.273, 0.908, 17.659], [4.919, 8.884, 19.825], [9.175, 10.477, 21.538], [2.894, 5.671, 18.324], [9.386, 10.046, 17.591], [6.78, 8.726, 23.555], [2.76, 8.212, 18.102], [0.627, 7.903, 16.646], [1.527, 1.73, 23.554], [1.841, 0.583, 18.568], [5.697, 10.409, 18.687], [8.422, 6.966, 17.58], [3.973, 5.226, 23.497], [9.219, 1.721, 23.498], [1.952, 7.34, 12.422], [8.438, 7.926, 10.754], [8.713, 1.265, 16.093], [10.568, 2.253, 13.973], [5.645, 4.216, 16.269], [9.601, 9.556, 14.864], [10.164, 3.13, 17.6], [5.888, 6.951, 18.315], [1.593, 7.326, 13.726], [4.863, 3.69, 15.286], [3.78, 4.377, 14.78], [4.666, 7.525, 13.354], [7.619, 0.899, 18.262], [7.532, 4.939, 14.822], [8.833, 4.962, 15.136], [0.389, 6.994, 14.193], [4.033, 7.591, 14.524], [8.498, 0.572, 17.213]]}, "run_times": ["melt and quench of 2 cells with the learned potential PET-MAD, 64 runs (162 atoms): 2,825 to 5,617 s each on 4 vCPUs (AMD EPYC, Intel Xeon).", "r²SCAN relaxation, 127 runs (162 atoms): 125 to 1,172 s each on 16 vCPUs (AMD EPYC, Intel Xeon).", "HSE06 single point, 4 runs (162 atoms): 470 to 717 s each on 16 vCPUs (AMD EPYC, Intel Xeon)."]}